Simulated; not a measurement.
{"formula": "Bi2V3(PO4)6", "space_group": "P1", "property": "effective masses", "method": {"name": "r²SCAN+U without spin–orbit coupling or phonons, as the bare bands' conductivity masses, averaged over each edge's carriers at 300 K", "program": "The DFT code and BoltzTraP2 26.3.1"}, "notes": ["A carrier's mass is the harmonic mean over directions.", "The distance to the next band is the least at one k-point, among the states within 0.1 eV of the edge.", "A density-of-states mass is that of one band with both spins which would hold as many carriers.", "The moments are held in their order, which a real crystal may have lost at 300 K. Another order, even of nearly the same energy, can halve or double a heavy mass.", "Values are capped at 50 mₑ. A heavier mass is only rough, and the interpolation's noise can make it far too light.", "These masses can depend strongly on the U, and with the same U two codes differed by a quarter in one of our tests. Real carriers in such a crystal may hop as small polarons, which are left out.", "Coordinates of k are in the reciprocal axes of the conventional cell.", "The remaining notes are on the crystal's structure and ground state.", "r²SCAN+U can choose the wrong magnetic order, or give one to a crystal that really has none.", "A U can give moments to a compound with one d electron that really has none, as it does the metal SrVO₃, and VO₂, whose ions really pair.", "With a U, an order of the d orbitals can distort a crystal far more than it really does."], "caution": "Some of these results are doubtful; see the notes after them.", "structure": {"cell": {"a": 8.288, "b": 8.337, "c": 8.832, "alpha": 117.53, "beta": 90.17, "gamma": 119.81}, "sites": [["Bi", "1a", 0, 0, 0], ["Bi", "1a", 0.4731, 0.9533, 0.4193], ["V", "1a", 0.1439, 0.3106, 0.4631], ["V", "1a", 0.6306, 0.2835, 0.9193], ["V", "1a", 0.8387, 0.6909, 0.5237], ["P", "1a", 0.0103, 0.7833, 0.2351], ["P", "1a", 0.2252, 0.8088, 0.7424], ["P", "1a", 0.4471, 0.4762, 0.2371], ["P", "1a", 0.5778, 0.5247, 0.7436], ["P", "1a", 0.7594, 0.2276, 0.234], ["P", "1a", 0.9309, 0.1726, 0.7437], ["O", "1a", 0.0109, 0.2067, 0.5874], ["O", "1a", 0.0901, 0.2878, 0.909], ["O", "1a", 0.0954, 0.8564, 0.6653], ["O", "1a", 0.0995, 0.006, 0.2482], ["O", "1a", 0.176, 0.7577, 0.2673], ["O", "1a", 0.1817, 0.5839, 0.6002], ["O", "1a", 0.1837, 0.833, 0.915], ["O", "1a", 0.2433, 0.3618, 0.2632], ["O", "1a", 0.3885, 0.4203, 0.6034], ["O", "1a", 0.4343, 0.9749, 0.757], ["O", "1a", 0.4508, 0.3195, 0.0591], ["O", "1a", 0.4974, 0.6876, 0.2518], ["O", "1a", 0.5299, 0.3421, 0.781], ["O", "1a", 0.5639, 0.0882, 0.256], ["O", "1a", 0.584, 0.5222, 0.3884], ["O", "1a", 0.6523, 0.7419, 0.9136], ["O", "1a", 0.7221, 0.2022, 0.0503], ["O", "1a", 0.7432, 0.5495, 0.6576], ["O", "1a", 0.7867, 0.2387, 0.757], ["O", "1a", 0.8095, 0.9256, 0.6712], ["O", "1a", 0.8573, 0.5931, 0.0552], ["O", "1a", 0.8727, 0.4682, 0.3742], ["O", "1a", 0.8941, 0.1539, 0.2507], ["O", "1a", 0.9139, 0.809, 0.3828]], "relaxed_in": "r²SCAN+U (U = 1 eV on V)", "starting_structure": "a calculated one from the Materials Project"}, "values": {"electron_mass_mₑ": 36, "electron_masses_by_direction_mₑ": {"at 24° from the normal to the ab plane": 21, "at 25° from a": 44, "at 20° from the normal to the ac plane": "over 50"}, "electron_density_of_states_mass_mₑ": 9.3, "effective_density_of_conduction_states_at_300_K_per_cm3": 7.1e+20, "conduction_bottom_at": "zone-boundary point k = (0, 0.5, 0)", "distance_to_the_next_conduction_band_of_its_spin_eV": 0.02, "distance_to_the_conduction_bottom_of_the_other_spin_eV": 0.88, "hole_mass_mₑ": "over 50", "hole_masses_by_direction_mₑ": {"at 3° from [111]": 44, "at 9° from b": "over 50", "at 9° from [10−1]": "over 50"}, "hole_density_of_states_mass_mₑ": 13, "effective_density_of_valence_states_at_300_K_per_cm3": 1.2e+21, "valence_top_at": "zone-boundary point k = (0, 0, 0.5)", "distance_to_the_next_valence_band_of_its_spin_eV": 0.54, "distance_to_the_valence_top_of_the_other_spin_eV": 1.26}, "ground_state": {"method": "r²SCAN+U", "program": "dft", "energy_above_hull_meV_per_atom": 74, "magnetic_order": "ferromagnetic", "kind_of_order_is_decided_in_this_method": false}, "notes_on_the_results": {"notes": ["Electrons, whose edge lies at the zone-boundary point k = (0, 0.5, 0): 21.2 mₑ at 24° from the normal to the ab plane, 43.5 at 25° from a and 78 at 20° from the normal to the ac plane, with a harmonic mean of 36.2. Their density-of-states mass, that of one band with both spins which would hold as many carriers as all their valleys do, is 9.30 mₑ. At the edge's own wavevector, the next band of its spin lies 0.09 eV higher. Among the states within 0.1 eV of the edge, that vertical distance falls to about 0.02 eV. The other spin's edge lies about 0.88 eV higher.", "Holes, whose edge lies at the zone-boundary point k = (0, 0, 0.5): 44.3 mₑ at 3° from [111], 240 at 9° from b and 560 at 9° from [10−1], with a harmonic mean of 110. Their density-of-states mass, that of one band with both spins which would hold as many carriers as all their valleys do, is 12.9 mₑ. At the edge's own wavevector, the next band of its spin lies 0.68 eV lower. Among the states within 0.1 eV of the edge, that vertical distance falls to about 0.54 eV. The other spin's edge lies about 1.26 eV lower.", "The gap of these bands, 0.55 eV, is well under HSE06's, 2.12, but HSE06 can overstate the gaps of such compounds, so either may be the nearer.", "The real crystal may be a metal, without these band edges.", "The remaining notes are on the crystal's structure and ground state.", "The crystal's relaxation began in space group R3 with 35 atoms in the primitive cell, and didn't keep that symmetry.", "Started from a learned potential's guess instead, DFT relaxes the crystal into another form, with space group P1 and 13.08 Å³ per atom, which is 6 meV per atom lower, and which the energy above the hull doesn't count.", "The magnetic order is undecided, since an order that lay near or below parallel spins in rougher runs has no final run on this structure."], "on_the_method": {"known_error": "We have no test on magnets or on bands as narrow as its electrons' and holes', whose masses depend strongly on the functional and the U, and whose real carriers often hop as small polarons."}}, "run_times": {"this_property": ["r²SCAN+U single point with band energies, 4 runs (35 atoms, 108 k-points, spin-polarised): from 2.6 min (bands at 63 k-points) to 7.6 min (bands at 320 k-points) on 16 vCPUs, summing to 25 min.", "BoltzTraP2, band interpolation and Boltzmann transport (35 atoms, 5 bands, 169 irreducible k-points): 3 s on 4 vCPUs (Intel Xeon).", "Together these used 6.6 vCPU-hours."]}}